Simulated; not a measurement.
{"formula": "HgUO4", "space_group": "Cmmm", "property": "relaxed structure and formation energy", "method": {"name": "r²SCAN+rVV10", "program": "dft", "known_error": "On compounds of Pa to Cm in our tests, with or without rVV10, it missed over 50 measured formation enthalpies by 0.07 to 0.08 eV per atom and 147 volumes by 2.2% on average. Its competing phases and elements may have used any of our builds. Put on one zero, their energies agreed within 0.13 meV per atom in nine of ten, but about one magnetic run in fifty ended in another state."}, "notes": ["A learned potential took the relaxation's first steps, and DFT finished it. No distortion of lower symmetry was looked for, except any that an order of spins or orbitals brings, so the crystal may be unstable against one.", "The values with spin–orbit coupling rest on a further run, with no atom moved. All the others leave it out. With Pa to Cm we haven't tested the coupling's effect on the formation energy against measurement, and it can differ much between functionals and between programs.", "The hull is built from a list of measured and predicted phases of these elements, in the same method. Most of those were relaxed by a learned potential and then loosely by DFT, which in a few left the potential's cell as it was.", "In our tests the cohesive energies of Th to Cm missed by up to 1 eV per atom.", "A label such as O1 counts that element's sites, in the structure's order.", "Our list of phases has no other structure of this formula, so none was compared.", "Uranium has no stable isotope, so this crystal is radioactive.", "Where empty 5f levels set the gap, that in r²SCAN+rVV10 can be far narrower than a hybrid functional's, and we haven't tested it against measurement.", "With spin–orbit coupling a gap in r²SCAN+rVV10 is usually too narrow, so it needn't be nearer the real one than the gap without."], "structure": {"cell": {"a": 6.677, "b": 7.367, "c": 3.686}, "sites": [["Hg", "2a", 0, 0, 0], ["U", "2c", 0.5, 0, 0.5], ["O", "4g", 0.3068, 0, 0], ["O", "4j", 0, 0.2487, 0.5]], "relaxed_in": "r²SCAN+rVV10", "before_relaxation": {"source": "a calculated one, made by putting other elements into a structure from the Materials Project or the Crystallography Open Database and relaxing it with the learned potential PET-OMat", "space_group": "Cmmm", "cell": {"a": 6.763, "b": 7.797, "c": 3.711}, "sites": [["Hg", "2a", 0, 0, 0], ["U", "2c", 0.5, 0, 0.5], ["O", "4g", 0.3055, 0, 0], ["O", "4j", 0, 0.2612, 0.5]]}}, "values": {"formation_energy_eV_per_atom": -2.311, "energy_above_hull_meV_per_atom": 0, "cohesive_energy_eV_per_atom": 5.34, "band_gap_eV": 1.94, "gap_is_direct": false, "least_direct_gap_eV": 2.03, "density_g_per_cm3": 9.21, "volume_Å3_per_atom": 15.11, "magnetic_order": "none", "formation_energy_with_spin_orbit_eV_per_atom": -2.336, "band_gap_with_spin_orbit_eV": 1.68, "least_direct_gap_with_spin_orbit_eV": 1.73, "dimensions_of_bonding": 3, "is_polar": false, "nearest_neighbours_Å": {"U–O": 1.85, "Hg–O": 2.05}, "neighbours": {"Hg": "6 O (2 at 2.05 and 4 at 2.60 Å, the nearest two 180° apart)", "U": "6 O (2 at 1.85 and 4 at 2.25 Å, the nearest two 180° apart) [UO₆ octahedron, uneven bonds, angles 70 to 110°]", "O1": "1 Hg at 2.05 Å and 2 U at 2.25 Å", "O2": "1 U at 1.85 Å and 2 Hg at 2.60 Å"}, "shortest_distances_of_other_pairs_Å": {"Hg–Hg": 3.69, "U–U": 3.69, "Hg–U": 3.81}, "lowest_mixture_of_other_formulas": [{"formula": "UO3", "space_group": "P2_12_12_1", "share_of_atoms": 0.667, "formation_energy_eV_per_atom": -3.24, "structure_is_from": "the Materials Project"}, {"formula": "HgO", "space_group": "Pnma", "share_of_atoms": 0.333, "formation_energy_eV_per_atom": -0.448, "structure_is_from": "the Materials Project"}], "energy_above_that_mixture_meV_per_atom": -2}, "notes_on_the_results": {"notes": ["Through its 6 O, Hg shares edges with 2 Hg, and corners with 8 U. Through its 6 O, U shares edges with 2 U, and corners with 8 Hg.", "The strongest bonds, judged by their lengths, form layers, but the longer bonds between those, of which the shortest is Hg–O at 2.60 Å, add up to enough for the network to count as three-dimensional. They wouldn't if all were about 0.1 Å longer, so calling it three-dimensional says little about how firmly the layers hold.", "The formation energy is relative to solid Hg, α-U and O₂ molecules.", "No moments survive from a start with parallel spins.", "The band gap is indirect, from the zone-boundary point k = (0.5, 0.5, 0) to the zone-boundary point k = (0, 0, 0.5). The least direct gap lies at the zone-boundary point k = (0.5, 0.5, 0). Here k is in the reciprocal axes of the conventional cell."]}, "run_times": {"relaxation_and_ground_state": ["r²SCAN+rVV10 single point, 2 runs (6 atoms): 7 s (64 k-points) and 8 s (90 k-points, spin-polarised) on 4 vCPUs (Intel Xeon).", "r²SCAN+rVV10 relaxation, 2 runs (6 atoms): 31 s (448 k-points, 2 steps) and 58 s (90 k-points, 12 steps) on 4 vCPUs.", "r²SCAN+rVV10 single point with band energies, 3 runs (6 atoms, 90 k-points): from 6 s (bands at 17 k-points) to 9 s (bands at 126 k-points) on 4 vCPUs (Intel Xeon), summing to 22 s.", "r²SCAN+rVV10+SOC single point with band energies, 2 runs (6 atoms, 64 k-points): 8 s (bands at 11 k-points) and 9 s (with a search for the band edges over many further k-points) on 4 vCPUs (AMD EPYC 9R45).", "Together these used 9.5 vCPU-minutes."]}}